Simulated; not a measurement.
{"formula": "Ta2PtSe4S2", "space_group": "C2/m", "property": "electric field gradients and quadrupole couplings", "method": {"name": "r²SCAN+rVV10", "program": "dft", "known_error": "In our tests on 74 crystals, 83 quadrupole couplings of various elements lay typically 10% from the measured ones, and within 25% four times in five, though small ones can be far off."}, "notes": ["The gradients are for atoms at rest. Vzz is the tensor's principal value of largest size. A coupling is the size of eQVzz/h, for the isotope's tabulated quadrupole moment Q (Stone, IAEA, INDC(NDS)-0833, 2021). A site's number counts its element's sites in the structure's order.", "Spin–orbit coupling is left out, which can move the gradients at and beside Pt and Ta. In our tests it moved some heavy elements' by next to nothing, and Bi's in Bi₂Se₃ by over half."], "caution": "Some of these results are doubtful; see the notes after them.", "values": {"sites": {"Pt": {"Vzz_1e21_V_per_m2": null}, "Ta": {"Vzz_1e21_V_per_m2": 11.6, "asymmetry": 0.9, "isotope": "181Ta", "quadrupole_coupling_size_MHz": 888, "highest_NQR_line_MHz": 174}, "Se1": {"Vzz_1e21_V_per_m2": 14.2, "asymmetry": 0.89}, "Se2": {"Vzz_1e21_V_per_m2": -5.1, "asymmetry": 0.23}, "S": {"Vzz_1e21_V_per_m2": 6.77, "asymmetry": 0.24, "Vzz_axis": "at 17° to its shortest bond (to Pt)", "isotope": "33S", "quadrupole_coupling_size_MHz": 11.4, "highest_NQR_line_MHz": 5.73}}}, "structure": {"cell": {"a": 12.41, "b": 3.339, "c": 10.179, "beta": 115.07}, "sites": [["Pt", "2a", 0, 0, 0], ["Ta", "4i", 0.3242, 0, 0.7145], ["Se", "4i", 0.0021, 0, 0.2427], ["Se", "4i", 0.3391, 0, 0.4536], ["S", "4i", 0.2065, 0, 0.1249]], "relaxed_in": "r²SCAN+rVV10", "starting_structure": "a calculated one from the Open Quantum Materials Database"}, "ground_state": {"method": "r²SCAN+rVV10", "program": "dft", "energy_above_hull_meV_per_atom": 13, "magnetic_order": "none"}, "notes_on_the_results": {"notes": ["In 10²¹ V/m², Vzz comes out as +8.48 (asymmetry 0.92) at Pt. That isn't given as a value, since it's what is left of large parts that cancel, on which our codes have disagreed.", "By Löwdin's projections, S's p orbital along the axis of Vzz holds 1.40 electrons, and the two across it 1.52 each on average. These counts move charge from anions to cations, so they compare only between sites with like neighbours, and to about 0.03 electron. In our tests an imbalance of under 0.2 electron followed the gradient poorly.", "At Ta, Se1 and Se2, a coarser mesh of k-points may change the gradient by up to a quarter, or by 0.04 × 10²¹ V/m² where it is small.", "Where the asymmetry is near 1, Vzz's sign and axis say little."]}, "run_times": {"this_property": ["r²SCAN+rVV10 single point with electric field gradients, 2 runs (9 atoms): 21 s (1,152 k-points) and 44 s (2,304 k-points) on 16 vCPUs (AMD EPYC).", "r²SCAN+rVV10 single point (9 atoms, 480 k-points): 18 s on 16 vCPUs (AMD EPYC).", "Together these used 22 vCPU-minutes."]}}